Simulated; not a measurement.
{"formula": "BiHfZrO6", "space_group": "Cmm2", "property": "band gap under pressure", "method": {"name": "r²SCAN, from cells of slightly less and more volume with the shape and atoms relaxed, at 0 K", "program": "dft", "known_error": "In our tests of r²SCAN on nine mostly stiff crystals without moments, the gap's dE/d ln V was on average 1.0 eV from the measured one and its dE/dP 7 meV per GPa, though a soft crystal's error per GPa can be many times that."}, "notes": ["The slopes leave out spin–orbit coupling, which can change them."], "caution": "Some of these results are doubtful; see the notes after them.", "values": {"gap_slope_with_pressure_meV_per_GPa": 4.5, "gap_slope_with_log_volume_eV": -0.82, "least_direct_gap_slope_with_log_volume_eV": 0.22, "hydrostatic_bulk_modulus_GPa": 183}, "structure": {"cell": {"a": 6.924, "b": 7.049, "c": 9.979}, "sites": [["Bi", "2a", 0, 0, 0], ["Bi", "2b", 0, 0.5, 0.4992], ["Hf", "2a", 0, 0, 0.3345], ["Hf", "2b", 0, 0.5, 0.8337], ["Zr", "2a", 0, 0, 0.6664], ["Zr", "2b", 0, 0.5, 0.1636], ["O", "4d", 0.1936, 0, 0.4989], ["O", "4d", 0.2033, 0, 0.1883], ["O", "4d", 0.2042, 0, 0.8124], ["O", "4e", 0, 0.3028, 0.338], ["O", "4e", 0, 0.3055, 0.6625], ["O", "4e", 0, 0.3228, 0.9977]], "relaxed_in": "r²SCAN", "starting_structure": "a calculated one from the Alexandria database"}, "ground_state": {"method": "r²SCAN", "program": "dft", "energy_above_hull_meV_per_atom": 87, "band_gap_eV": 0.66, "band_gap_with_spin_orbit_eV": 0.66, "magnetic_order": "none"}, "notes_on_the_results": {"notes": ["With 2% less and more volume (steps of 0.02 in ln V), and the shape and atoms relaxed, the pressure changes by +3.84 and −3.49 GPa, which is a bulk modulus of 183 GPa. Each 1% of volume changes a by 0.37%, b by 0.43% and c by 0.20%.", "The r²SCAN gap changes by +15 meV when squeezed and by −18 meV when stretched, so dE/d ln V is −0.82 eV and dE/dP is 4.5 meV per GPa.", "The least direct gap changes by −8 meV when squeezed and by +1 meV when stretched, so its dE/d ln V is 0.22 eV and its dE/dP is −1.2 meV per GPa. The two sides differ, so that slope is rough.", "A slope of under 1 eV in the volume is within the method's error, so even its sign is unsure.", "The remaining notes are on the crystal's structure and ground state.", "At its size, the gap in r²SCAN is typically 20 to 40% too narrow, by our tests, and can be under half the real one."]}, "run_times": {"this_property": ["r²SCAN relaxation in a fixed cell, 6 runs (18 atoms, 180 k-points): from 31 s (4 steps) to 2.2 min (8 steps) on 16 vCPUs (Intel Xeon), summing to 6.4 min.", "r²SCAN single point with band energies, 3 runs (18 atoms, 100 k-points, bands at 32 k-points): 7 to 15 s each on 16 vCPUs, summing to 36 s.", "Together these used 1.9 vCPU-hours."]}}